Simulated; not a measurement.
{"formula": "Ra2YbNbO6", "space_group": "Fm-3m", "property": "magnetic ground state among collinear orders", "method": {"name": "r²SCAN", "program": "dft", "known_error": "On compounds of Ce, Yb and the actinides in our tests, it told rightly whether a magnet has a net moment or is an antiferromagnet in 29 of 41, and gave moments to 30 of 43 that have no magnetic order."}, "notes": ["The moments are spins alone, and a site's is that within a sphere whose radius is about 0.4 of its atom's shortest bond.", "The values with spin–orbit coupling rest on a further run, with no atom moved and the spins started along c. All the others leave it out.", "Nearly all the compounds of Ra from which the hull is built are copies of like elements' compounds, so a missing competing phase is likelier than usual.", "r²SCAN binds trivalent Yb too weakly, by about 0.6 eV for each Yb atom beyond its usual error, and divalent YbCl₂ by 0.4, in our tests against measurement. It also puts Yb's filled 4f levels too high, which narrows the gap of a compound of divalent Yb or closes it.", "Beside the open 4f shell of trivalent Ce, Eu or Yb, the gap in r²SCAN usually opens at the 4f levels, and was 4 to 8 times too narrow in our tests on five oxides.", "With spin–orbit coupling a gap in r²SCAN is usually too narrow, so it needn't be nearer the real one than the gap without."], "caution": "Some of these results are doubtful; see the notes after them.", "values": {"magnetic_order": "ferromagnetic", "kind_of_order_is_decided_in_this_method": false, "net_moment_μB_per_formula_unit": 1.0, "magnetisation_T": 0.076, "site_moments_μB": {"Yb": 0.93}, "with_spin_orbit": {"sizes_of_spin_moments_μB": {"Yb": 0.86}, "net_spin_moment_μB_per_formula_unit": 0.91}, "without_it_on_the_same_k_points": {"sizes_of_spin_moments_μB": {"Yb": 0.93}, "net_spin_moment_μB_per_formula_unit": 1.0}, "list_of_orders_from_another_structure_or_filling": [{"order": "parallel spins", "energy_meV_per_magnetic_atom": 0}, {"order": "spins opposed in 2/3 of the Yb–Yb pairs at 6.00 Å", "energy_meV_per_magnetic_atom": 1.2}]}, "structure": {"cell": {"a": 8.485}, "sites": [["Ra", "8c", 0.25, 0.25, 0.25], ["Yb", "4a", 0, 0, 0], ["Nb", "4b", 0.5, 0.5, 0.5], ["O", "24e", 0.2632, 0, 0]], "relaxed_in": "r²SCAN", "starting_structure": "a guess, made by putting other elements into another crystal's structure, with its cell estimated from like compounds, by learned potentials and a fit to DFT's volumes"}, "ground_state": {"method": "r²SCAN", "program": "dft", "energy_above_hull_meV_per_atom": 0}, "notes_on_the_results": {"notes": ["By their coarse meshes of k-points, the list's energies can be several meV off.", "The runs in the list of orders had another structure, spin state or filling of the orbitals than the ground state, so their energies don't measure the coupling of its spins.", "The magnetic order is undecided, since the lowest states are too close to rank with confidence. One of them has opposed spins and no net moment, and the values are for another.", "This is the lowest state found from 11 collinear starts. The list's distances and energies, per Yb, are from rougher runs with fewer k-points, on one structure close to the final one. With the two compared states relaxed and with the full k-points, the best other state lies within 0.1 meV per Yb of it.", "Parallel spins gain 418 meV per Yb on leaving the crystal's symmetry, under which the electrons share a degenerate level's orbitals equally. That comes from filling some of those orbitals rather than others, together with the distortion, and mostly from the filling if the atoms hardly move.", "Spin–orbit coupling, which the search of orders leaves out, splits an f shell's levels by itself, so the real crystal may gain nothing by distorting."]}}